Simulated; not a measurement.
{"formula": "Rb2Li2PuO6", "space_group": "R-3m", "property": "relaxed structure and formation energy", "method": {"name": "r²SCAN", "program": "dft", "known_error": "On compounds of Pa to Cm in our tests, with or without rVV10, it missed over 50 measured formation enthalpies by 0.07 to 0.08 eV per atom and 147 volumes by 2.2% on average."}, "notes": ["A learned potential took the relaxation's first steps, and DFT finished it. No distortion of lower symmetry was looked for, except any that an order of spins or orbitals brings, so the crystal may be unstable against one.", "The values with spin–orbit coupling rest on a further run, with no atom moved and the spins started along c. All the others leave it out. With Pa to Cm we haven't tested the coupling's effect on the formation energy against measurement, and it can differ much between functionals and between programs.", "The hull is built from a list of measured and predicted phases of these elements, in the same method. Most of those were relaxed by a learned potential and then loosely by DFT, which in a few left the potential's cell as it was.", "In our tests the cohesive energies of Th to Cm missed by up to 1 eV per atom.", "The density takes Pu's mass number as 244.", "The formation energy is relative to bcc Rb, bcc Li, distorted δ-Pu (not its usual form, antiferromagnetic in r²SCAN, unlike the real metal) and O₂ molecules.", "Our list of phases has no other structure of this formula, so none was compared.", "Plutonium has no stable isotope, so this crystal is radioactive.", "Its two gaps alone don't show whether spin–orbit coupling has inverted the bands.", "With spin–orbit coupling a gap in r²SCAN is usually too narrow, unless the bands are inverted, so it needn't be nearer the real one than the gap without.", "r²SCAN can choose the wrong magnetic order, or give one to a crystal that really has none."], "caution": "Some of these results are doubtful; see the notes after them.", "structure": {"cell": {"a": 5.913, "c": 17.158}, "sites": [["Rb", "6c", 0, 0, 0.2191], ["Li", "6c", 0, 0, 0.4045], ["Pu", "3a", 0, 0, 0], ["O", "18h", 0.1532, 0.8468, 0.0684]], "relaxed_in": "r²SCAN", "before_relaxation": {"source": "a calculated one from the Alexandria database", "space_group": "R-3m", "cell": {"a": 6.012, "c": 17.515}, "sites": [["Rb", "6c", 0, 0, 0.2178], ["Li", "6c", 0, 0, 0.4027], ["Pu", "3a", 0, 0, 0], ["O", "18h", 0.153, 0.847, 0.0672]]}}, "values": {"formation_energy_eV_per_atom": -2.054, "energy_above_hull_meV_per_atom": 110, "cohesive_energy_eV_per_atom": 4.32, "band_gap_eV": 0.66, "gap_is_direct": false, "least_direct_gap_eV": 0.74, "density_g_per_cm3": 5.03, "volume_Å3_per_atom": 15.74, "magnetic_order": "ferrimagnetic", "kind_of_order_is_decided_in_this_method": true, "net_moment_μB_per_formula_unit": 0.0, "formation_energy_with_spin_orbit_eV_per_atom": -2.13, "band_gap_with_spin_orbit_eV": 0.43, "dimensions_of_bonding": 3, "is_polar": false, "nearest_neighbours_Å": {"Li–O": 1.85, "Pu–O": 1.96, "Rb–O": 3.02}, "neighbours": {"Rb": "9 O (3 at 3.02 and 6 at 3.06 Å) [3 more O at 3.64 Å]", "Li": "3 O at 1.85 Å [LiO₃ trigonal plane]", "Pu": "6 O at 1.96 Å [PuO₆ octahedron]", "O": "1 Li at 1.85 Å, 1 Pu at 1.96 Å and 3 Rb (1 at 3.02 and 2 at 3.06 Å)"}, "shortest_distances_of_other_pairs_Å": {"Rb–Li": 3.18, "Li–Li": 3.28, "Li–Pu": 3.63, "Rb–Pu": 3.76, "Rb–Rb": 3.86}, "lowest_mixture_of_other_formulas": [{"formula": "Li5PuO6", "space_group": "C2/m", "share_of_atoms": 0.436, "formation_energy_eV_per_atom": -2.358, "structure_is_from": "Alexandria"}, {"formula": "Rb2PuO4", "space_group": "I4/mmm", "share_of_atoms": 0.318, "formation_energy_eV_per_atom": -2.46, "structure_is_from": "the Materials Project"}, {"formula": "RbO2", "space_group": "Immm", "share_of_atoms": 0.136, "formation_energy_eV_per_atom": -0.936, "structure_is_by_analogy": true}, {"formula": "Rb5PuO6", "space_group": "C2/m", "share_of_atoms": 0.109, "formation_energy_eV_per_atom": -2.052, "structure_is_from": "Alexandria"}], "energy_above_that_mixture_meV_per_atom": 110}, "notes_on_the_results": {"notes": ["Through its 3 O, Li shares corners with 3 Pu. Through its 6 O, Pu shares corners with 6 Li. That count leaves out Rb.", "The band gap runs from the top of the valence bands at the zone-boundary point k = (0.5, 0, 0.5) in the spin of the negative moments to the bottom of the conduction bands at the zone-boundary point k = (0, 0, 1.5) in the other. The least direct gap within one spin lies at the zone-boundary point k = (0.5, 0, 0.5). Here k is in the reciprocal axes of the conventional cell.", "Where a spin is spread over several atoms, as here, the gap in r²SCAN was typically about half of HSE06's in our tests."]}, "run_times": {"relaxation_and_ground_state": ["The learned potential PET-OMat, first guess at the structure, which DFT may not use (11 atoms): 6 s on 4 vCPUs (AMD EPYC).", "r²SCAN single point, 5 runs (11 atoms): from 6 s (100 k-points, light settings) to 80 s (245 k-points, spin-polarised) on 4 vCPUs (Intel Xeon), summing to 2.8 min.", "r²SCAN single point, 2 runs (11 atoms, spin-polarised): 7 s (4×4×4 k-mesh) and 26 s (400 k-points) on 16 vCPUs.", "r²SCAN relaxation, 2 runs (11 atoms, 245 k-points, spin-polarised, 6 steps): 40 s each on 16 vCPUs (AMD EPYC).", "r²SCAN relaxation (11 atoms, 100 k-points, 6 steps): 50 s on 4 vCPUs (Intel Xeon).", "r²SCAN single point with band energies, 2 runs (11 atoms, 245 k-points, spin-polarised): 11 s (bands at 103 k-points) and 23 s (bands at 27 k-points) on 16 vCPUs.", "r²SCAN single point with band energies (11 atoms, 108 k-points, bands at 9 k-points, spin-polarised): 47 s on 4 vCPUs (Intel Xeon).", "r²SCAN+SOC single point with band energies, 2 runs (11 atoms, 108 k-points): 18 s (bands at 9 k-points) and 35 s (with a search for the band edges over many further k-points) on 16 vCPUs (AMD EPYC).", "Together these used 71 vCPU-minutes."]}}